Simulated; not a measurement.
{"material": "LaAl₀.₇₅Sc₀.₂₅O₃/SrTi₀.₂₅Ge₀.₇₅O₃ on SrTi₀.₂₅Ge₀.₇₅O₃(001)", "family": "junctions of perovskite oxides", "design": {"substrate": "SrTi0.25Ge0.75O3", "face": "001", "first": "LaAl0.75Sc0.25O3", "second": "SrTi0.25Ge0.75O3"}, "junction": "LaAl₀.₇₅Sc₀.₂₅O₃/SrTi₀.₂₅Ge₀.₇₅O₃ on SrTi₀.₂₅Ge₀.₇₅O₃(001)", "structure": "perovskite", "substrate": "SrTi₀.₂₅Ge₀.₇₅O₃", "face": "(001)", "method": {"program": "dft", "version": "0.2.0 for most permittivities and relaxations of superlattices", "settings": "PAW at 520 eV. Each layer is relaxed in r²SCAN as a strained bulk crystal. Its band edges are those of a dielectric-dependent hybrid, which is PBE0 with its share of exact exchange set once to the inverse of the layer's electronic permittivity in r²SCAN. r²SCAN adds the shifts from a finer k-mesh and from spin–orbit coupling. The potentials at the atoms of an r²SCAN superlattice line up the two layers, whose middles are held while the interfaces relax, and the barriers are the mean of its two interfaces'."}, "check_against_measurements": {"summary": "The barrier for holes was compared with five measured junctions (Schafranek et al., 2011; Treske et al., 2015; Baniecki et al., 2017; Kim et al., 2019; Hoffmann et al., 2026), which are too few for a verdict. Two of the five are photoemission values that their authors think 0.3 and 0.4 eV too small, and two more junctions were left out since laboratories disagree. Its mean error was 0.58 eV in a value, more than the measured values' mean size of 0.34 eV, and 0.43 eV in a change between two junctions, which beats predicting no change (0.73 eV) only through one of the five. Two barriers calculated as 1.1 eV were measured as 0.16 and 0.30 eV, and one calculated as −0.54 eV as 0.15 eV. HSE06, which hadn't been chosen beforehand, did better on the same five, with 0.37 eV in a value and 0.16 eV in a change. The barrier for electrons did worse than predicting no change, with a mean error of 1.2 eV on six junctions, whose values were derived from valence offsets and gaps, or from tunnelling fits that their authors call underestimates (Kim et al., 2017 and 2019; Cho et al., 2021). Alloys and the gaps are unchecked.", "properties": {"barrier for holes": {"bar": "missed, with too few cases, an error in a change of 0.43 eV, against a bar of 0.35 and 0.73 for predicting no change, and an error in a value of 0.58 eV, against a bar of 0.17", "least_change_taken_as_resolved": "0.75 eV"}}, "failed": {"barrier for electrons": "an error in a change of 0.83 eV, against a bar of 0.13 and 0.27 for predicting no change"}}, "warnings": "An alloy is one small ordered cell, the interfaces are undoped, and the atoms don't vibrate. Whether a layer could be grown, or would relax its strain, separate or take another structure, is untested. Each bulk layer keeps a centre of inversion, so a ferroelectric is calculated unpolarised. The superlattice's free planes can polarise. In five junctions with a titanate, barring their moves in the plane changed the r²SCAN line-up by up to 0.05 eV. Relaxed in the DFT code's r²SCAN, eleven alloys' lattice constants lay from 0.1% below to 0.8% above the interpolated ones, so an alloy's strains can be out by that much. Two B cations in equal amounts are in rock-salt order, whose gap may be far from a random alloy's. The layers share an AO plane at one interface and a BO₂ plane at the other, and the barriers are the mean of the two. Those planes leave no charge even where the cations' valences differ, so any electron gas is left out.", "definitions": "The barrier for electrons is the second layer's conduction edge less the first's, and that for holes is the first's valence edge less the second's. Of the four methods, the last is the result, and the only one that the check against measurements speaks of. The substrate only sets the lattice in the plane. Strain is positive under tension, against a lattice that in an alloy is interpolated linearly between calculated ones.", "barriers_from_the_first_layer_into_the_second_eV": {"r²SCAN": {"electrons": -1.309, "holes": -0.126}, "HSE06": {"electrons": -1.229, "holes": -0.06}, "dielectric-dependent hybrid": {"electrons": -1.258, "holes": -0.056}, "that hybrid with spin–orbit coupling": {"electrons": -1.261, "holes": -0.038}}, "calculated_alignment": "between straddling and staggered, as one barrier is under 0.1 eV", "layers": [{"material": "LaAl₀.₇₅Sc₀.₂₅O₃", "is_an_ordered_model_of_an_alloy": true, "strains_along_the_cell_vectors_in_the_plane_percent": [-0.75, -0.75], "principal_strains_in_the_plane_percent": [-0.75, -0.75], "strain_along_the_growth_percent": 0.86, "mean_bonds_A": {"Al–O": 1.912, "Sc–O": 2.048}, "mean_B_O_B_angles_degrees": {"in the plane": 162.3, "across the plane": 167.9}, "electronic_permittivity_r2scan": 4.5, "share_of_exact_exchange": 0.222, "orbitals_of_the_edges_r2scan": {"valence": {"O 2p": 0.973, "La 5p": 0.014, "La 4f": 0.007}, "conduction": {"O 2s": 0.049, "O 2p": 0.042, "La 5d": 0.838, "La 4f": 0.066}}, "gap_eV": {"r²SCAN": 4.329, "HSE06": 5.255, "dielectric-dependent hybrid": 5.754, "that hybrid with spin–orbit coupling": 5.736}, "structure_before_relaxing_A": {"symbols": ["O", "O", "O", "O", "O", "O", "O", "O", "O", "O", "O", "O", "Al", "Al", "Al", "Sc", "La", "La", "La", "La"], "cell": [[5.414, 0.0, 0.0], [0.0, 5.414, 0.0], [0.0, 0.0, 7.750002]], "positions": [[1.21815, 1.48885, -0.193738], [3.92515, 1.21815, 0.193738], [1.48885, 4.19585, -0.193738], [4.19585, 3.92515, 0.193738], [0.270716, 0.0, 1.937501], [2.436284, 2.707, 1.937501], [1.21815, 1.48885, 4.06874], [3.92515, 1.21815, 3.681263], [1.48885, 4.19585, 4.06874], [4.19585, 3.92515, 3.681263], [-0.270716, 0.0, 5.812502], [2.977716, 2.707, 5.812502], [0.0, 0.0, 0.0], [2.707, 2.707, 0.0], [0.0, 0.0, 3.875001], [2.707, 2.707, 3.875001], [2.707, 0.0, 1.937501], [0.0, 2.707, 1.937501], [2.707, 0.0, 5.812502], [0.0, 2.707, 5.812502]]}, "structure_after_relaxing_A": {"symbols": ["O", "O", "O", "O", "O", "O", "O", "O", "O", "O", "O", "O", "Al", "Al", "Al", "Sc", "La", "La", "La", "La"], "cell": [[5.414, 0.0, 0.0], [0.0, 5.414, 0.0], [-0.018702, 0.044381, 7.781438]], "positions": [[1.428403, 1.294972, 7.584825], [4.166665, 1.451368, 0.035302], [1.228633, 4.007013, 7.746136], [3.966895, 4.163409, 0.196612], [0.166599, 0.134529, 1.91595], [2.539749, 2.602312, 1.846255], [1.01554, 1.577372, 4.081586], [3.84491, 1.041627, 3.842519], [1.550389, 4.416754, 3.938919], [4.379758, 3.881009, 3.699852], [5.228699, -0.090148, 5.865488], [2.855549, 2.856069, 5.935182], [0.0, -0.0, -0.0], [2.707, 2.707, -0.0], [-0.009351, 0.022191, 3.890719], [2.697649, 2.729191, 3.890719], [2.701738, 0.006776, 1.901906], [0.005512, 2.693579, 1.88194], [2.69356, 0.037605, 5.879532], [-0.024214, 2.764802, 5.899498]]}}, {"material": "SrTi₀.₂₅Ge₀.₇₅O₃", "is_an_ordered_model_of_an_alloy": true, "strains_along_the_cell_vectors_in_the_plane_percent": [0.0, 0.0], "principal_strains_in_the_plane_percent": [-0.0, -0.0], "strain_along_the_growth_percent": -0.0, "mean_bonds_A": {"Ti–O": 1.952, "Ge–O": 1.902}, "mean_B_O_B_angles_degrees": {"in the plane": 179.9, "across the plane": 179.9}, "electronic_permittivity_r2scan": 4.46, "share_of_exact_exchange": 0.224, "orbitals_of_the_edges_r2scan": {"valence": {"O 2p": 1.0}, "conduction": {"O 2s": 0.182, "O 2p": 0.197, "Ti 4s": 0.027, "Ti 3d": 0.031, "Ge 4s": 0.554}}, "gap_eV": {"r²SCAN": 2.893, "HSE06": 3.966, "dielectric-dependent hybrid": 4.439, "that hybrid with spin–orbit coupling": 4.438}, "structure_before_relaxing_A": {"symbols": ["O", "O", "O", "O", "O", "O", "O", "O", "O", "O", "O", "O", "Ti", "Ge", "Ge", "Ge", "Sr", "Sr", "Sr", "Sr"], "cell": [[5.414, 0.0, 0.0], [0.0, 5.414, 0.0], [0.0, 0.0, 7.657]], "positions": [[1.21815, 1.48885, -0.191414], [3.92515, 1.21815, 0.191414], [1.48885, 4.19585, -0.191414], [4.19585, 3.92515, 0.191414], [0.270716, 0.0, 1.91425], [2.436284, 2.707, 1.91425], [1.21815, 1.48885, 4.019914], [3.92515, 1.21815, 3.637086], [1.48885, 4.19585, 4.019914], [4.19585, 3.92515, 3.637086], [-0.270716, 0.0, 5.74275], [2.977716, 2.707, 5.74275], [0.0, 0.0, 0.0], [2.707, 2.707, 0.0], [0.0, 0.0, 3.8285], [2.707, 2.707, 3.8285], [2.707, 0.0, 1.91425], [0.0, 2.707, 1.91425], [2.707, 0.0, 5.74275], [0.0, 2.707, 5.74275]]}, "structure_after_relaxing_A": {"symbols": ["O", "O", "O", "O", "O", "O", "O", "O", "O", "O", "O", "O", "Ti", "Ge", "Ge", "Ge", "Sr", "Sr", "Sr", "Sr"], "cell": [[5.414, 0.0, 0.0], [0.0, 5.414, 0.0], [1.5e-05, 2.1e-05, 7.656948]], "positions": [[1.377697, 1.377241, 7.656093], [4.036789, 1.37769, 0.000836], [1.377226, 4.036331, 7.656112], [4.036318, 4.03678, 0.000855], [0.00114, 3e-05, 1.958508], [2.705649, 2.707009, 1.932273], [1.355297, 1.35548, 3.829459], [4.058533, 1.355296, 3.827517], [1.355482, 4.058726, 3.829431], [4.058719, 4.058541, 3.827489], [5.412875, -8e-06, 5.69844], [2.708367, 2.707012, 5.724675], [-0.0, 0.0, 0.0], [2.707, 2.707, 0.0], [8e-06, 1.1e-05, 3.828474], [2.707008, 2.707011, 3.828474], [2.706949, 1.8e-05, 1.940223], [8e-05, 2.707005, 1.940225], [2.707066, 4e-06, 5.716725], [-6.4e-05, 2.707016, 5.716723]]}}], "superlattice": {"thicknesses_A": {"LaAl₀.₇₅Sc₀.₂₅O₃": 21.4, "SrTi₀.₂₅Ge₀.₇₅O₃": 24.9}, "atoms_held": [1, 3, 6, 8, 11, 14, 17, 20, 23, 26, 29, 31, 34, 36, 39, 42, 45, 48, 51, 53, 56, 59, 63, 66, 70, 73, 76, 79, 82, 85, 89, 92, 95, 98, 102, 105, 108, 111, 115, 118], "structure_before_relaxing_A": {"symbols": ["O", "O", "O", "O", "O", "O", "O", "O", "O", "O", "O", "O", "O", "O", "O", "O", "O", "O", "O", "O", "O", "O", "O", "O", "O", "O", "O", "O", "O", "O", "O", "O", "O", "Al", "Al", "Al", "Al", "Al", "Al", "Al", "Al", "Sc", "Sc", "Sc", "La", "La", "La", "La", "La", "La", "La", "La", "La", "La", "La", "O", "O", "O", "O", "O", "O", "O", "O", "O", "O", "O", "O", "O", "O", "O", "O", "O", "O", "O", "O", "O", "O", "O", "O", "O", "O", "O", "O", "O", "O", "O", "O", "O", "O", "O", "O", "O", "O", "O", "Ti", "Ti", "Ti", "Ge", "Ge", "Ge", "Ge", "Ge", "Ge", "Ge", "Ge", "Ge", "Ge", "Sr", "Sr", "Sr", "Sr", "Sr", "Sr", "Sr", "Sr", "Sr", "Sr", "Sr", "Sr", "Sr"], "cell": [[5.414, 0.0, 0.0], [0.0, 5.414, 0.0], [-0.051382, 0.122116, 46.284036]], "positions": [[1.395723, 1.372707, 46.087423], [1.428403, 1.294972, 7.584825], [1.409701, 1.339353, 15.366263], [4.147963, 1.495749, 7.81674], [4.129261, 1.54013, 15.598178], [1.195953, 4.084748, 46.248734], [1.228633, 4.007013, 7.746136], [1.209931, 4.051394, 15.527574], [3.948193, 4.20779, 7.97805], [3.929491, 4.252171, 15.759488], [0.166599, 0.134529, 1.91595], [0.147897, 0.17891, 9.697388], [0.129195, 0.223291, 17.478826], [2.539749, 2.602312, 1.846255], [2.521047, 2.646693, 9.627693], [2.502345, 2.691074, 17.409131], [1.01554, 1.577372, 4.081586], [0.996838, 1.621753, 11.863024], [0.978136, 1.666134, 19.644462], [3.84491, 1.041627, 3.842519], [3.826208, 1.086008, 11.623957], [3.807506, 1.130389, 19.405395], [1.550389, 4.416754, 3.938919], [1.531687, 4.461135, 11.720357], [1.512985, 4.505516, 19.501795], [4.379758, 3.881009, 3.699852], [4.361056, 3.92539, 11.48129], [4.342354, 3.969771, 19.262728], [5.228699, 5.323852, 5.865488], [5.209997, 5.368233, 13.646926], [2.855549, 2.856069, 5.935182], [2.836847, 2.90045, 13.71662], [2.818145, 2.944831, 21.498058], [-0.0, -0.0, 0.0], [5.395298, 0.044381, 7.781438], [5.376596, 0.088762, 15.562876], [2.688298, 2.751381, 7.781438], [2.669596, 2.795762, 15.562876], [5.404649, 0.022191, 3.890719], [5.385947, 0.066572, 11.672157], [5.367245, 0.110953, 19.453595], [2.697649, 2.729191, 3.890719], [2.678947, 2.773572, 11.672157], [2.660245, 2.817953, 19.453595], [2.701738, 0.006776, 1.901906], [2.683036, 0.051157, 9.683344], [2.664334, 0.095538, 17.464782], [0.005512, 2.693579, 1.88194], [5.40081, 2.73796, 9.663378], [5.382108, 2.782341, 17.444816], [2.69356, 0.037605, 5.879532], [2.674858, 0.081986, 13.66097], [5.389786, 2.764802, 5.899498], [5.371084, 2.809183, 13.680936], [5.352382, 2.853564, 21.462374], [1.326255, 1.499273, 23.312337], [1.32627, 1.499294, 30.969284], [1.326285, 1.499315, 38.626232], [3.985362, 1.499743, 23.314027], [3.985377, 1.499764, 30.970976], [3.985392, 1.499785, 38.627923], [4.036789, 1.37769, 0.000836], [1.325784, 4.158363, 23.312356], [1.325799, 4.158384, 30.969304], [1.325814, 4.158405, 38.626251], [3.984891, 4.158833, 23.314046], [3.984906, 4.158854, 30.970994], [3.984921, 4.158875, 38.627943], [4.036318, 4.03678, 0.000855], [5.363713, 0.122083, 25.2717], [5.363728, 0.122104, 32.928648], [5.363743, 0.122125, 40.585596], [2.654222, 2.829062, 25.245464], [2.654237, 2.829083, 32.902412], [2.654252, 2.829104, 40.55936], [1.30387, 1.477533, 27.14265], [1.303885, 1.477554, 34.799598], [1.3039, 1.477575, 42.456546], [4.007106, 1.477349, 27.140709], [4.007121, 1.47737, 34.797656], [4.007136, 1.477391, 42.454604], [1.304055, 4.180779, 27.142622], [1.30407, 4.1808, 34.79957], [1.304085, 4.180821, 42.456518], [4.007292, 4.180594, 27.140681], [4.007307, 4.180615, 34.797628], [4.007322, 4.180636, 42.454576], [5.361433, 0.122024, 21.354683], [5.361448, 0.122045, 29.011632], [5.361463, 0.122066, 36.66858], [5.361478, 0.122087, 44.325527], [2.65694, 2.829065, 29.037867], [2.656955, 2.829086, 36.694814], [2.65697, 2.829107, 44.351762], [5.362573, 0.122053, 23.313192], [5.362588, 0.122074, 30.97014], [5.362603, 0.122095, 38.627088], [2.655573, 2.829053, 23.313192], [2.655588, 2.829074, 30.97014], [2.655603, 2.829095, 38.627088], [2.707, 2.707, 0.0], [5.362581, 0.122064, 27.141666], [5.362596, 0.122085, 34.798614], [5.362611, 0.122106, 42.455562], [2.655581, 2.829064, 27.141666], [2.655596, 2.829085, 34.798614], [2.655611, 2.829106, 42.455562], [2.655522, 0.122071, 25.253414], [2.655537, 0.122092, 32.910362], [2.655552, 0.122113, 40.56731], [5.362653, 2.829058, 25.253416], [5.362668, 2.829079, 32.910364], [5.362683, 2.8291, 40.567312], [2.655624, 0.122036, 21.372969], [2.655639, 0.122057, 29.029917], [2.655654, 0.122078, 36.686864], [2.655669, 0.122099, 44.343812], [5.362509, 2.829069, 29.029914], [5.362524, 2.82909, 36.686862], [5.362539, 2.829111, 44.34381]]}, "structure_after_relaxing_A": {"symbols": ["O", "O", "O", "O", "O", "O", "O", "O", "O", "O", "O", "O", "O", "O", "O", "O", "O", "O", "O", "O", "O", "O", "O", "O", "O", "O", "O", "O", "O", "O", "O", "O", "O", "Al", "Al", "Al", "Al", "Al", "Al", "Al", "Al", "Sc", "Sc", "Sc", "La", "La", "La", "La", "La", "La", "La", "La", "La", "La", "La", "O", "O", "O", "O", "O", "O", "O", "O", "O", "O", "O", "O", "O", "O", "O", "O", "O", "O", "O", "O", "O", "O", "O", "O", "O", "O", "O", "O", "O", "O", "O", "O", "O", "O", "O", "O", "O", "O", "O", "Ti", "Ti", "Ti", "Ge", "Ge", "Ge", "Ge", "Ge", "Ge", "Ge", "Ge", "Ge", "Ge", "Sr", "Sr", "Sr", "Sr", "Sr", "Sr", "Sr", "Sr", "Sr", "Sr", "Sr", "Sr", "Sr"], "cell": [[5.414, 0.0, 0.0], [0.0, 5.414, 0.0], [-0.051382, 0.122116, 46.284036]], "positions": [[1.378788, 1.423709, 46.240441], [1.428403, 1.294972, 7.584825], [1.415948, 1.334509, 15.370597], [4.147963, 1.495749, 7.81674], [4.137725, 1.550124, 15.580141], [1.241406, 4.115546, 46.308872], [1.228633, 4.007013, 7.746136], [1.203795, 4.044774, 15.517216], [3.948193, 4.20779, 7.97805], [3.918495, 4.262079, 15.740016], [0.086549, 0.086518, 1.895519], [0.147897, 0.17891, 9.697388], [0.105957, 0.203844, 17.44597], [2.61226, 2.668704, 1.836185], [2.521047, 2.646693, 9.627693], [2.523712, 2.697362, 17.393294], [1.005405, 1.582572, 4.020989], [0.996838, 1.621753, 11.863024], [0.980211, 1.662677, 19.563477], [3.827362, 1.032029, 3.843076], [3.826208, 1.086008, 11.623957], [3.854462, 1.167878, 19.352538], [1.552445, 4.422307, 3.919516], [1.531687, 4.461135, 11.720357], [1.473912, 4.459909, 19.414092], [4.390156, 3.862038, 3.742243], [4.361056, 3.92539, 11.48129], [4.332588, 3.980777, 19.309869], [5.241573, 5.338921, 5.861403], [5.209997, 5.368233, 13.646926], [2.840443, 2.848248, 5.931293], [2.836847, 2.90045, 13.71662], [2.749435, 2.869442, 21.49967], [0.008967, 0.014101, -0.034112], [5.395298, 0.044381, 7.781438], [5.371966, 0.088367, 15.54994], [2.688298, 2.751381, 7.781438], [2.672758, 2.798404, 15.554599], [5.393511, 0.016931, 3.878334], [5.385947, 0.066572, 11.672157], [5.377102, 0.114098, 19.375999], [2.700083, 2.733473, 3.896301], [2.678947, 2.773572, 11.672157], [2.658244, 2.812336, 19.428471], [2.696781, 0.005048, 1.874421], [2.683036, 0.051157, 9.683344], [2.660792, 0.100782, 17.452978], [-0.002979, 2.69983, 1.868024], [5.40081, 2.73796, 9.663378], [5.381829, 2.790257, 17.436368], [2.693767, 0.035281, 5.877894], [2.674858, 0.081986, 13.66097], [5.392638, 2.759897, 5.892509], [5.371084, 2.809183, 13.680936], [5.358303, 2.844864, 21.346881], [1.401799, 1.421513, 23.270696], [1.32627, 1.499294, 30.969284], [1.328678, 1.496534, 38.616788], [4.099703, 1.604953, 23.338524], [3.985377, 1.499764, 30.970976], [3.987785, 1.503624, 38.634141], [4.109712, 1.434355, 0.060128], [1.222532, 4.053954, 23.307528], [1.325799, 4.158384, 30.969304], [1.321946, 4.156165, 38.627437], [3.905939, 4.248997, 23.415731], [3.984906, 4.158854, 30.970994], [3.981163, 4.16234, 38.644456], [3.988129, 4.117638, 0.121617], [5.400579, 0.143616, 25.305589], [5.363728, 0.122104, 32.928648], [5.384914, 0.13926, 40.602518], [2.614205, 2.797288, 25.261481], [2.654237, 2.829083, 32.902412], [2.627415, 2.813695, 40.559128], [1.291891, 1.496506, 27.19361], [1.303885, 1.477554, 34.799598], [1.295536, 1.497488, 42.508352], [3.988154, 1.465537, 27.153548], [4.007121, 1.47737, 34.797656], [3.989374, 1.471834, 42.453625], [1.32335, 4.192935, 27.166574], [1.30407, 4.1808, 34.79957], [1.319044, 4.192835, 42.473277], [4.016579, 4.163318, 27.130902], [4.007307, 4.180615, 34.797628], [4.016312, 4.167503, 42.416396], [5.295059, 0.046527, 21.41257], [5.349997, 0.113928, 29.016191], [5.361463, 0.122066, 36.66858], [5.311438, 0.097964, 44.354577], [2.670644, 2.838546, 29.052598], [2.656955, 2.829086, 36.694814], [2.711439, 2.87459, 44.359119], [5.348233, 0.116009, 23.314727], [5.362588, 0.122074, 30.97014], [5.365878, 0.125402, 38.64107], [2.659881, 2.831304, 23.359486], [2.655588, 2.829074, 30.97014], [2.654163, 2.82936, 38.628813], [2.694862, 2.708811, -0.056267], [5.365217, 0.124415, 27.154354], [5.362596, 0.122085, 34.798614], [5.358017, 0.12361, 42.497744], [2.652042, 2.82687, 27.168432], [2.655596, 2.829085, 34.798614], [2.658395, 2.83505, 42.446793], [2.648934, 0.125013, 25.293872], [2.655537, 0.122092, 32.910362], [2.655177, 0.124695, 40.574246], [5.361273, 2.830011, 25.295613], [5.362668, 2.829079, 32.910364], [5.362958, 2.830842, 40.574127], [2.644559, 0.129906, 21.362147], [2.656752, 0.121295, 29.0463], [2.655654, 0.122078, 36.686864], [2.656519, 0.126313, 44.343217], [5.360724, 2.830438, 29.046513], [5.362524, 2.82909, 36.686862], [5.365352, 2.833222, 44.343992]]}}, "run_times": ["r²SCAN relaxation of a strained layer in the DFT code, 4 runs (20 atoms): 45 to 102 s each on 16 vCPUs (AMD EPYC, Intel Xeon).", "r²SCAN bands and permittivity of a strained layer in the DFT code, 2 runs (20 atoms): 67 to 92 s each on 16 vCPUs (AMD EPYC).", "r²SCAN, HSE06, dielectric-dependent hybrid and spin–orbit levels of a strained layer in the DFT code, 2 runs (20 atoms): 154 to 497 s each on 16 vCPUs (AMD EPYC, Intel Xeon).", "r²SCAN relaxation of the superlattice (120 atoms): 206 s on 16 vCPUs (AMD EPYC)."]}